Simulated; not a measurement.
{"formula": "TlTaSi3O9", "space_group": "P-6c2", "property": "relaxed structure and formation energy", "method": {"name": "r²SCAN", "program": "our DFT code", "known_error": "On oxides and halides in our tests, it missed measured formation enthalpies by 0.07 eV per atom and volumes by 1% on average. Its competing phases and elements may have used any of our builds. Put on one zero, their energies agreed within 0.13 meV per atom in nine of ten, but about one magnetic run in fifty ended in another state."}, "notes": ["A learned potential took the relaxation's first steps, and DFT finished it. No distortion of lower symmetry was looked for, except any that an order of spins or orbitals brings, so the crystal may be unstable against one.", "The values with spin–orbit coupling rest on a further run, with no atom moved. All the others leave it out. In our tests on six compounds, our DFT code and VASP differed by 0.01 eV per atom on average in the coupling's effect on the formation energy.", "The hull is built from a list of measured and predicted phases of these elements, in the same method. Most of those were relaxed by a learned potential and then loosely by DFT, which in a few left the potential's cell as it was.", "In our tests the cohesive energies of 22 transition metals missed by 0.4 eV per atom on average, and a compound carries its elements' errors in proportion.", "Without spin–orbit coupling, which lowers free atoms of Tl, Pb, Bi and Po, the cohesive energy is too high.", "A label such as O1 counts that element's sites, in the structure's order.", "Our list of phases has no other structure of this formula, so none was compared.", "In a wide-gap oxide of Ti, V, Nb, Ta, Mo or W, the gap in r²SCAN is typically 0 to 15% below the measured edge of absorption, by our tests.", "With spin–orbit coupling a gap in r²SCAN is usually too narrow, so it needn't be nearer the real one than the gap without."], "values": {"formation_energy_eV_per_atom": -2.853, "energy_above_hull_meV_per_atom": 0, "cohesive_energy_eV_per_atom": 6.4, "band_gap_eV": 4.76, "gap_is_direct": false, "least_direct_gap_eV": 4.8, "density_g_per_cm3": 5.11, "volume_Å3_per_atom": 14.25, "magnetic_order": "none", "formation_energy_with_spin_orbit_eV_per_atom": -2.837, "band_gap_with_spin_orbit_eV": 4.6, "least_direct_gap_with_spin_orbit_eV": 4.62, "dimensions_of_bonding": 3, "is_polar": false, "nearest_neighbours_Å": {"Si–O": 1.61, "Ta–O": 1.97, "Tl–O": 2.94}, "neighbours": {"Tl": "12 O (6 at 2.94 and 6 at 3.52 Å)", "Ta": "6 O at 1.97 Å [TaO₆ octahedron]", "Si": "4 O (2 at 1.61, 1 at 1.63 and 1 at 1.64 Å) [SiO₄ tetrahedron]", "O1": "2 Si at 1.63 and 1.64 Å (133° apart) and 2 Tl at 3.52 Å", "O2": "1 Si at 1.61 Å, 1 Ta at 1.97 Å (Si–O–Ta 142°) and 1 Tl at 2.94 Å"}, "shortest_distances_of_other_pairs_Å": {"Si–Si": 2.99, "Ta–Si": 3.4, "Tl–Si": 3.85, "Tl–Ta": 3.95}, "lowest_mixture_of_other_formulas": [{"formula": "TlTaSi2O7", "space_group": "P4bm", "share_of_atoms": 0.786, "formation_energy_eV_per_atom": -2.792, "structure_is_by_analogy": true}, {"formula": "SiO2", "space_group": "P3_221", "share_of_atoms": 0.214, "formation_energy_eV_per_atom": -3.021, "structure_is_from": "the Materials Project"}], "energy_above_that_mixture_meV_per_atom": -12}, "structure": {"cell": {"a": 6.847, "c": 9.831}, "sites": [["Tl", "2a", 0, 0, 0], ["Ta", "2c", "1/3", "2/3", 0], ["Si", "6k", 0.4564, 0.0533, 0.25], ["O", "6k", 0.4202, 0.2718, 0.25], ["O", "12l", 0.0943, 0.4347, 0.1154]], "relaxed_in": "r²SCAN", "before_relaxation": {"source": "a guess, made by putting other elements into another crystal's structure, and relaxing or resizing it with learned potentials", "space_group": "P-6c2", "cell": {"a": 6.856, "c": 9.823}, "sites": [["Tl", "2a", 0, 0, 0], ["Ta", "2c", "1/3", "2/3", 0], ["Si", "6k", 0.4566, 0.0529, 0.25], ["O", "6k", 0.4203, 0.2713, 0.25], ["O", "12l", 0.0946, 0.4353, 0.1156]]}}, "notes_on_the_results": {"notes": ["Through its 12 O, Tl shares faces with 2 Tl, edges with 3 Ta and 6 Si, and corners with 6 Si. Through its 6 O, Ta shares edges with 3 Tl, and corners with 6 Si. Through its 4 O, Si shares edges with 2 Tl, and corners with 2 Tl, 2 Ta and 2 Si (Si–O–Si 133°).", "The formation energy is relative to hcp Tl, bcc Ta, diamond Si and O₂ molecules.", "The relaxed crystal is itself among the listed phases, one built by analogy with a form of TlGe₃TaO₉.", "No moments survive from a start with parallel spins.", "The band gap is indirect, from K to M. The least direct gap lies at a point near k = (0.46, 0.08, 0). Here k is in the reciprocal axes of the conventional cell."]}, "run_times": {"relaxation_and_ground_state": ["The learned potential PET-MAD, first guess at the structure, which DFT may not use (28 atoms): 14 s on 4 vCPUs (Intel Xeon).", "Our DFT code, r²SCAN single point, 2 runs (28 atoms): 7 s (18 k-points) and 16 s (48 k-points, spin-polarised) on 4 vCPUs (AMD EPYC).", "Our DFT code, r²SCAN relaxation, 2 runs (28 atoms): 9 s (48 k-points, 5 steps) and 9 s (144 k-points, 2 steps) on 16 vCPUs (AMD EPYC).", "Our DFT code, r²SCAN single point with band energies (28 atoms, 48 k-points, bands at 34 k-points): 11 s on 16 vCPUs (AMD EPYC).", "Our DFT code, r²SCAN single point with band energies, 2 runs (28 atoms, 48 k-points): 25 s (bands at 9 k-points) and 36 s (bands at 14 k-points) on 4 vCPUs (Intel Xeon).", "Our DFT code, r²SCAN+SOC single point with band energies, 2 runs (28 atoms, 18 k-points): 12 s (bands at 10 k-points) and 18 s (with a search for the band edges over many further k-points) on 16 vCPUs (AMD EPYC).", "Together these used 22 vCPU-minutes."]}}